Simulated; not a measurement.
{"formula": "Cs2NaAs", "space_group": "P6_3/mmc", "property": "effective masses", "method": {"name": "r²SCAN+rVV10 without spin–orbit coupling or phonons, as the bare bands' conductivity masses, averaged over each edge's carriers at 300 K", "program": "The DFT code and BoltzTraP2 26.3.1", "known_error": "We have no test on bands as narrow as its holes', whose masses depend strongly on the functional, and whose real carriers often hop as small polarons, while in our tests the electrons' masses of 12 semiconductors were 8% off HSE06's."}, "notes": ["A carrier's mass is the harmonic mean over directions.", "The distance to the next band is the least at one k-point, among the states within 0.1 eV of the edge.", "Spin–orbit coupling splits a degenerate valence top, and can make the holes' density-of-states mass lighter."], "caution": "The crystal's structure or ground state is in some doubt; see the notes after the results.", "values": {"electron_mass_mₑ": 0.2, "electron_masses_by_direction_mₑ": {"in the ab plane": 0.18, "along c": 0.26}, "electron_density_of_states_mass_mₑ": 0.19, "effective_density_of_conduction_states_at_300_K_per_cm3": 2.2e+18, "conduction_bottom_at": "Γ", "distance_to_the_next_conduction_band_eV": 1.32, "hole_mass_mₑ": 4.1, "hole_masses_by_direction_mₑ": {"in the ab plane": 3.3, "along c": 8.9}, "hole_density_of_states_mass_mₑ": 9.8, "effective_density_of_valence_states_at_300_K_per_cm3": 7.7e+20, "valence_top_at": "H", "distance_to_the_next_valence_band_eV": 0.0}, "structure": {"cell": {"a": 5.436, "c": 12.195}, "sites": [["Cs", "4f", "1/3", "2/3", 0.5898], ["Na", "2b", 0, 0, 0.25], ["As", "2c", "1/3", "2/3", 0.25]], "relaxed_in": "r²SCAN+rVV10", "starting_structure": "a calculated one, made by putting other elements into a structure from the Materials Project or the Crystallography Open Database and relaxing it with the learned potential PET-OMat"}, "ground_state": {"method": "r²SCAN+rVV10", "program": "dft", "energy_above_hull_meV_per_atom": 0, "magnetic_order": "none"}, "notes_on_the_results": {"notes": ["Two bands meet at the valence top, to within 5 meV.", "The remaining notes are on the crystal's structure and ground state.", "The crystal's relaxation moved far from the starting structure.", "At its size, the gap in r²SCAN+rVV10 is typically 20 to 40% too narrow, by our tests, and can be under half the real one."]}, "run_times": {"this_property": ["r²SCAN+rVV10 single point with band energies, 3 runs (8 atoms, 108 k-points): from 10 s (bands at 1 k-point) to 17 s (bands at 30 k-points) on 4 vCPUs (Intel Xeon), summing to 38 s.", "r²SCAN+rVV10 single point with band energies, 4 runs (8 atoms, 108 k-points): from 9 s (bands at 153 k-points) to 14 s (bands at 320 k-points) on 16 vCPUs (Intel Xeon), summing to 43 s.", "BoltzTraP2, band interpolation and Boltzmann transport (8 atoms, 6 bands, 244 irreducible k-points): 13 s on 4 vCPUs (AMD EPYC).", "Together these used 15 vCPU-minutes."]}}